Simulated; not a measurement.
{"step": "OC(O)C(O)CC(O)O* → OC(O)CC(O)CO* + O*", "face": "Cu(111)", "about": "Part of a network of reactions for the thermal atomic layer deposition of Cu on itself. The slab was cut from the crystal at rev-vdW-DF2's lattice (a = 3.608 Å), and is 6.2 Å thick, with its lowest 50% of atoms held. In rev-vdW-DF2's tests of this slab with Cl, CO and an adatom, a finer k-mesh than the energies' moved an energy of adsorption by up to 0.02 eV (1.4%), a wider cell (where the site was the same) by 0.03 eV (2.2%), and more held layers by 0.04 eV (3.0%), where the percentages are of those energies' mean size.", "method": "Plane-wave PAW DFT in our DFT code. rev-vdW-DF2 made the structures and vibrations, from starts that learned potentials proposed, and r²SCAN+rVV10, optB88-vdW and RPBE are single points on those structures. optB88-vdW is close kin to rev-vdW-DF2, so their agreement shows little, and RPBE has no dispersion, so it binds large fragments too weakly. A star marks what is adsorbed. Each fragment is alone in its cell on a clean face, where a film that grows is crowded and rough. Energies are electronic, with no zero-point energy unless they say so. The slab is Cu64, with its lowest 32 atoms held, in a cell of 0.90 nm² by 25 Å, with a dipole correction. Its k-mesh is 2×2 shifted for structures and 4×4 shifted for energies, which are extrapolated from a Gaussian smearing of 0.2 eV. Each energy had a search for lower electronic states. rev-vdW-DF2's also tested for a magnet, and the other methods have spin only where it found one. Wavenumbers are with the slab held still, so by the reduced mass the stretch of a bond to one of its atoms is too low, by up to about half where that atom is much the lighter. Reactants and products are each at their lowest found, and apart, from runs that aren't among those timed here. Atoms count as bonded within 1.22 times the sum of their covalent radii plus 0.1 Å, and hollows of different stacking aren't told apart.", "search": "The learned potential PET-MAD began 18 scans and 40 guesses with the bonds half made, and refined the lowest, which it also tried at 24 other places. Another learned potential climbed from 32 copies of the lowest tops. DFT tried 4 of the lowest paths, and a lower one may exist. Moves between sites and conformers are taken to be faster than the step. One calculator jumped between all these structures, which is the likely cause of any warning on its trajectory's energy.", "known_errors": ["Against 15 barriers of small molecules on Ru, Rh, Ir and NiAl, derived from measurements (three are those of functionals that match molecular beams, one of them RPBE), the mean absolute error was 0.41 eV (46% of the mean size) in rev-vdW-DF2, 0.50 (55%) in r²SCAN+rVV10, 0.35 (39%) in optB88-vdW and 0.16 (18%) in RPBE. On average rev-vdW-DF2 put the 7 from the gas 0.56 eV (77%) too low, the 5 splittings on the surface 0.29 eV (31%) too low and the 3 recombinations 0.28 eV (22%) too high. In rev-vdW-DF2, 29 differences between them of over 0.2 eV (0.87 on average) were 58% off, and 86% had the right sign. So rev-vdW-DF2 missed our pass mark (0.2 eV and 25%, with differences under 50% off and 85% right in sign). RPBE met it. Trends between faces are barely tested. No measured case had a halogen, a precursor or a large ligand, or was on Mo or a silicide.", "No measured case had B, Si, P, a bare cluster or a C–C scission, and the error in an energy of formation grows with each atom.", "A random 162 steps were searched again on PET-MAD alone, about three times as hard and from another seed. In rev-vdW-DF2 its top was over 0.1 eV lower (about 14% of a typical barrier) in 24, and that much higher in 11. Only 10 of the lower ones were converged saddles that lead to the products, and those were at most 0.5 eV lower.", "As a test of the program alone, VASP made r²SCAN+rVV10 single points on the same structures for 1099 steps of smaller fragments without spin. Its barriers differed from our DFT code's by a mean 0.004 eV (0.6% of their mean size), and by at most 0.03."], "outcome": "The top is a saddle that was converged on DFT's forces, with a negative curvature along its mode. DFT relaxations from its two sides gave the structures before and after it. Those could stop at 0.05 eV/Å, so either may be a shelf and no true minimum.", "top_above_the_reactants_eV": {"rev-vdW-DF2": 1.33, "r²SCAN+rVV10": 1.4, "optB88-vdW": 1.27, "RPBE": 1.37, "range": "0.13 eV, 10% of their mean size (0.13 eV without RPBE)"}, "reaction_energy_eV": {"rev-vdW-DF2": 0.91, "r²SCAN+rVV10": 1.04, "optB88-vdW": 0.87, "RPBE": 0.66, "range": "0.38 eV, 44% of their mean size (0.17 eV without RPBE)", "signs": "agree"}, "rates": {"about": "By transition-state theory, at kT/h over the highest in free energy of the top and the two sides, with no tunnelling, diffusion or count of equivalent paths. Where two fragments meet, a constant is per site, and is to be multiplied by both coverages. The adsorbate's atoms vibrate harmonically on a rigid slab, with imaginary modes and those under 50 cm⁻¹ raised to that, which understates the entropy of what is loosely bound.", "°C": [200, 300, 400], "forward": {"rev-vdW-DF2_zero_point_change_to_the_top_eV": -0.05, "rev-vdW-DF2_prefactor_over_the_top_at_300_°C_per_s": "1.0e+13", "log10_rate_constant_per_s": {"rev-vdW-DF2": [-0.8, 1.7, 3.4], "r²SCAN+rVV10": [-1.5, 1.1, 2.9], "optB88-vdW": [-0.1, 2.3, 3.9], "RPBE": [-1.2, 1.3, 3.1], "range": [1.4, 1.2, 1.0], "range_without_RPBE": [1.4, 1.2, 1.0]}}, "backward": {"rev-vdW-DF2_zero_point_change_to_the_top_eV": 0.01, "rev-vdW-DF2_prefactor_over_the_top_at_300_°C_per_s": "1.8e+12", "log10_rate_constant_per_s": {"rev-vdW-DF2": [7.7, 8.5, 9.1], "r²SCAN+rVV10": [8.3, 9.0, 9.5], "optB88-vdW": [8.0, 8.7, 9.2], "RPBE": [4.5, 5.9, 6.8], "range": [3.8, 3.1, 2.7], "range_without_RPBE": [0.6, 0.5, 0.4]}}}, "in_rev-vdW-DF2": {"apart": {"OC(O)C(O)CC(O)O*": "O to 2 Cu (×3); C to 2 Cu; C to 1 Cu", "O*": "O to 3 Cu", "OC(O)CC(O)CO*": "C to 1 Cu; C to 2 Cu; O to 2 Cu"}, "along_the_path": {"before": {"eV_against_the_top_on_the_structures_mesh": -1.09, "parting_C7–O8_Å": 1.35, "bonded": "O to 1 Cu (×2); C to 1 Cu (×2); C to 2 Cu; O to 2 Cu (×2)"}, "top": {"eV_against_the_top_on_the_structures_mesh": 0.0, "parting_C7–O8_Å": 2.28, "bonded": "O to 1 Cu (×3); C to 1 Cu (×2); O to 3 Cu"}, "after": {"eV_against_the_top_on_the_structures_mesh": -0.16, "parting_C7–O8_Å": 3.93, "bonded": "O to 1 Cu (×3); C to 1 Cu; O to 3 Cu"}}, "at_the_top": {"bonds_to_the_slab_Å": {"O1–Cu(s)": [2.16], "C2–Cu(s)": [2.33], "O3–Cu(s)": [1.99], "C4–Cu(s)": [1.92], "O6–Cu(s)": [2.04], "O8–Cu(s)": [1.89, 1.9, 1.98]}, "own_bonds_Å": {"O1–C2": 1.28, "C2–O3": 1.29, "C2–C4": 1.49, "C4–C5": 1.39, "C5–O6": 1.32, "C5–C7": 1.43, "C7–O9": 1.15}, "bader_charge_e": -2.11, "bader_charges_e": {"O1": -1.1, "C2": 1.48, "O3": -1.11, "C4": -0.25, "C5": 0.74, "O6": -1.05, "C7": 1.16, "O8": -0.96, "O9": -1.01}, "work_function_eV": {"clean": 5.02, "with_it": 5.42}, "d_band_centre_of_the_bonded_atoms_when_clean_eV": -2.44, "largest_move_of_a_slab_atom_Å": 0.15, "wavenumbers_cm-1": "181i 52 64 110 128 141 167 186 231 285 306 330 385 408 439 462 568 600 670 713 812 979 1122 1232 1372 1394 2081", "structure_Å": "O1 0.00 0.00 2.16; C2 -1.20 0.42 2.04; O3 -1.52 1.67 2.02; C4 -2.27 -0.56 1.70; C5 -2.40 -1.84 2.22; O6 -3.29 -2.76 1.87; C7 -1.34 -2.31 3.05; O8 -0.29 -3.12 1.20; O9 -0.67 -2.58 3.94; Cu(s) -0.21 -0.15 0.01; Cu(s) -1.62 2.13 0.09; Cu(s) -3.01 -0.13 -0.02; Cu(s) -4.20 -2.38 0.09; Cu(s) -1.59 -2.32 -0.07; Cu(s) -0.34 -4.65 0.09; Cu(s) 1.05 -2.33 0.10"}}, "run_times": ["a search for a fragment's poses with the learned potential PET-MAD (73 atoms): 457 s on 16 vCPUs (AMD EPYC).", "a search for a step's saddles with the learned potential PET-MAD (73 atoms): 4,462 s on 16 vCPUs (Intel Xeon).", "rev-vdW-DF2 search for a saddle and its ends in our DFT code, with the learned potential PET-MAD choosing the steps, 2 runs (73 atoms): 380 to 1,370 s each on 16 vCPUs (AMD EPYC).", "rev-vdW-DF2 relaxation of a slab in our DFT code (64 atoms): 33 s on 16 vCPUs (AMD EPYC).", "rev-vdW-DF2 single point on a slab in our DFT code, with a search for lower electronic states, 3 runs (64 to 73 atoms): 22 to 491 s each on 16 vCPUs (AMD EPYC).", "r²SCAN+rVV10 single point on a slab in our DFT code, with a search for lower electronic states, 2 runs (64 to 73 atoms): 210 to 247 s each on 16 vCPUs (AMD EPYC).", "optB88-vdW single point on a slab in our DFT code, with a search for lower electronic states, 2 runs (64 to 73 atoms): 73 to 78 s each on 16 vCPUs (AMD EPYC, Intel Xeon).", "RPBE single point on a slab in our DFT code, with a search for lower electronic states, 2 runs (64 to 73 atoms): 50 to 121 s each on 16 vCPUs (AMD EPYC, Intel Xeon).", "searches for saddles and their ends with a learned potential, and not DFT (73 atoms): 40 s on one shared H100.", "rev-vdW-DF2 force constants of an adsorbate by finite differences in our DFT code, 2 runs (73 atoms): 473 to 629 s each on 16 vCPUs (AMD EPYC, Intel Xeon)."]}